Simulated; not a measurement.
{"series": "A molecule breaks one of a surface atom's bonds (the proton's relay: none; the surface: β-Si₃N₄(0001) with 6.0 NH₂ and 6.0 NH per nm²; the site: 1; the bond: to *NH (a back bond); the atom's end groups: F; the atom's bonds to the solid: 3; the strain, in %: -4)", "what_changes": "the etchant", "about": "These values are gathered from the members' own records, and the series may have further members that aren't given here. A pair of members is compared in the methods that have both. The methods disagree on it if two put it in opposite orders, each by more than any stated margin, and it's otherwise too close to tell if one is within that margin. Signs are counted likewise. A percentage is null where the mean size is within the margin. Agreement between methods doesn't show that they're right.", "quantities": [{"quantity": "the barrier from the lowest earlier minimum on the surface to the saddle, in eV", "methods_and_checks": ["Plane-wave PAW DFT on slabs in VASP 6.6.1, with no zero-point terms. A learned potential proposed the structures, r²SCAN+rVV10 converged them, and any other method is a single point on those. Where 17 saddles from the same search were set against experiments, mostly for small molecules on silicon and metals, r²SCAN+rVV10's energy from the gas was off by 0.38 eV on average (70% of their mean size), and too low in 16. Against seven measured activation energies of eliminations from silanes, halodisilanes and germanes in the gas, r²SCAN+rVV10 with zero-point terms was off by 0.18 eV on average (8%), and missed our mark on the changes between like reactions (0.28 eV off, or about 100% of their mean size). On those molecules ωB97M-V (7%) and CCSD(T) (5%) met our marks. The highest step of one atom's removal didn't predict the measured activation energies of eight whole etches of Si and SiO₂, and missed our mark. Three of those, all by halogens or their atoms, had a stage for which no path to a stable product was found, and the other five were off by 0.8 eV on average (about 80%). These checks, and any counts of repeated searches, are from calculations in our DFT code, another code. The quickest 26 of 28 steps that were searched afresh in both codes had the same sort of outcome, though in one a search found only a part of the path. Their r²SCAN+rVV10 barriers and other energies differed by a mean 0.018 eV (under 2%), and by at most 0.05 eV but for two reaction energies (0.13 and 0.28 eV), whose searches probably found different products. The other 2 weren't compared. RPBE has no dispersion term, so can put a state that dispersion binds, as it does a large adsorbed molecule, far too high. The methods' agreement is therefore also counted without it. A value “on a cluster” is a hybrid's on the slab, corrected to the named method on a cluster that is cut from it, and so isn't independent of that hybrid's."], "members": [{"member": "HF", "note": "Its own record lists a doubt. The bond may stay as a dative one, so this is an addition across it. The path's start lies 0.90 eV above the adsorbed complex. No path up to it was converged, so a higher saddle may lie there.", "r²SCAN+rVV10": 1.55, "CCSD(T) on a cluster": 1.78, "HSE06-D3(BJ)": 1.68, "rev-vdW-DF2": 1.53, "RPBE": 1.76, "ωB97M-V on a cluster": 1.67}, {"member": "H₂O", "note": "Its own record lists a doubt. The bond may stay as a dative one, so this is an addition across it.", "r²SCAN+rVV10": 1.87, "CCSD(T) on a cluster": 2.1, "HSE06-D3(BJ)": 1.97, "rev-vdW-DF2": 1.85, "RPBE": 2.37, "ωB97M-V on a cluster": 2.04}], "agreement": {"margin": 0.03, "all methods but CCSD(T) on a cluster and RPBE and ωB97M-V on a cluster": {"on_each_member's_sign": {"agree": 2, "disagree": 0}, "on_each_pair's_order": {"agree": 1, "disagree": 0}}, "all methods": {"on_each_member's_sign": {"agree": 2, "disagree": 0}, "on_each_pair's_order": {"agree": 1, "disagree": 0}}, "HSE06-D3(BJ) against r²SCAN+rVV10": {"on_each_member's_sign": {"agree": 2, "disagree": 0}, "on_each_pair's_order": {"agree": 1, "disagree": 0}, "mean_difference": 0.115, "mean_absolute_difference_as_percent_of_the_mean_size": 6.7, "mean_absolute_difference_in_changes_between_members_as_percent_of_their_mean_size": 9.4}, "rev-vdW-DF2 against r²SCAN+rVV10": {"on_each_member's_sign": {"agree": 2, "disagree": 0}, "on_each_pair's_order": {"agree": 1, "disagree": 0}, "mean_difference": -0.02, "mean_absolute_difference_as_percent_of_the_mean_size": 1.2, "mean_absolute_difference_in_changes_between_members_as_percent_of_their_mean_size": 0.0}, "CCSD(T) on a cluster against r²SCAN+rVV10": {"on_each_member's_sign": {"agree": 2, "disagree": 0}, "on_each_pair's_order": {"agree": 1, "disagree": 0}, "mean_difference": 0.23, "mean_absolute_difference_as_percent_of_the_mean_size": 13.5, "mean_absolute_difference_in_changes_between_members_as_percent_of_their_mean_size": 0.0}, "RPBE against r²SCAN+rVV10": {"on_each_member's_sign": {"agree": 2, "disagree": 0}, "on_each_pair's_order": {"agree": 1, "disagree": 0}, "mean_difference": 0.355, "mean_absolute_difference_as_percent_of_the_mean_size": 20.8, "mean_absolute_difference_in_changes_between_members_as_percent_of_their_mean_size": 90.6}, "ωB97M-V on a cluster against r²SCAN+rVV10": {"on_each_member's_sign": {"agree": 2, "disagree": 0}, "on_each_pair's_order": {"agree": 1, "disagree": 0}, "mean_difference": 0.145, "mean_absolute_difference_as_percent_of_the_mean_size": 8.5, "mean_absolute_difference_in_changes_between_members_as_percent_of_their_mean_size": 15.6}}}, {"quantity": "the largest rise on the whole way from the reactants to the products, any desorption included, in eV", "methods_and_checks": ["Plane-wave PAW DFT on slabs in VASP 6.6.1, with no zero-point terms. A learned potential proposed the structures, r²SCAN+rVV10 converged them, and any other method is a single point on those. Where 17 saddles from the same search were set against experiments, mostly for small molecules on silicon and metals, r²SCAN+rVV10's energy from the gas was off by 0.38 eV on average (70% of their mean size), and too low in 16. Against seven measured activation energies of eliminations from silanes, halodisilanes and germanes in the gas, r²SCAN+rVV10 with zero-point terms was off by 0.18 eV on average (8%), and missed our mark on the changes between like reactions (0.28 eV off, or about 100% of their mean size). On those molecules ωB97M-V (7%) and CCSD(T) (5%) met our marks. The highest step of one atom's removal didn't predict the measured activation energies of eight whole etches of Si and SiO₂, and missed our mark. Three of those, all by halogens or their atoms, had a stage for which no path to a stable product was found, and the other five were off by 0.8 eV on average (about 80%). These checks, and any counts of repeated searches, are from calculations in our DFT code, another code. The quickest 26 of 28 steps that were searched afresh in both codes had the same sort of outcome, though in one a search found only a part of the path. Their r²SCAN+rVV10 barriers and other energies differed by a mean 0.018 eV (under 2%), and by at most 0.05 eV but for two reaction energies (0.13 and 0.28 eV), whose searches probably found different products. The other 2 weren't compared. RPBE has no dispersion term, so can put a state that dispersion binds, as it does a large adsorbed molecule, far too high. The methods' agreement is therefore also counted without it. A value “on a cluster” is a hybrid's on the slab, corrected to the named method on a cluster that is cut from it, and so isn't independent of that hybrid's."], "members": [{"member": "HF", "note": "Its own record lists a doubt. The bond may stay as a dative one, so this is an addition across it.", "r²SCAN+rVV10": 1.55, "CCSD(T) on a cluster": 1.78, "HSE06-D3(BJ)": 1.68, "rev-vdW-DF2": 1.53, "RPBE": 1.76, "ωB97M-V on a cluster": 1.67}, {"member": "H₂O", "note": "Its own record lists a doubt. The bond may stay as a dative one, so this is an addition across it.", "r²SCAN+rVV10": 1.87, "CCSD(T) on a cluster": 2.1, "HSE06-D3(BJ)": 1.97, "rev-vdW-DF2": 1.85, "RPBE": 2.37, "ωB97M-V on a cluster": 2.04}], "agreement": {"margin": 0.03, "all methods but CCSD(T) on a cluster and RPBE and ωB97M-V on a cluster": {"on_each_member's_sign": {"agree": 2, "disagree": 0}, "on_each_pair's_order": {"agree": 1, "disagree": 0}}, "all methods": {"on_each_member's_sign": {"agree": 2, "disagree": 0}, "on_each_pair's_order": {"agree": 1, "disagree": 0}}, "HSE06-D3(BJ) against r²SCAN+rVV10": {"on_each_member's_sign": {"agree": 2, "disagree": 0}, "on_each_pair's_order": {"agree": 1, "disagree": 0}, "mean_difference": 0.115, "mean_absolute_difference_as_percent_of_the_mean_size": 6.7, "mean_absolute_difference_in_changes_between_members_as_percent_of_their_mean_size": 9.4}, "rev-vdW-DF2 against r²SCAN+rVV10": {"on_each_member's_sign": {"agree": 2, "disagree": 0}, "on_each_pair's_order": {"agree": 1, "disagree": 0}, "mean_difference": -0.02, "mean_absolute_difference_as_percent_of_the_mean_size": 1.2, "mean_absolute_difference_in_changes_between_members_as_percent_of_their_mean_size": 0.0}, "CCSD(T) on a cluster against r²SCAN+rVV10": {"on_each_member's_sign": {"agree": 2, "disagree": 0}, "on_each_pair's_order": {"agree": 1, "disagree": 0}, "mean_difference": 0.23, "mean_absolute_difference_as_percent_of_the_mean_size": 13.5, "mean_absolute_difference_in_changes_between_members_as_percent_of_their_mean_size": 0.0}, "RPBE against r²SCAN+rVV10": {"on_each_member's_sign": {"agree": 2, "disagree": 0}, "on_each_pair's_order": {"agree": 1, "disagree": 0}, "mean_difference": 0.355, "mean_absolute_difference_as_percent_of_the_mean_size": 20.8, "mean_absolute_difference_in_changes_between_members_as_percent_of_their_mean_size": 90.6}, "ωB97M-V on a cluster against r²SCAN+rVV10": {"on_each_member's_sign": {"agree": 2, "disagree": 0}, "on_each_pair's_order": {"agree": 1, "disagree": 0}, "mean_difference": 0.145, "mean_absolute_difference_as_percent_of_the_mean_size": 8.5, "mean_absolute_difference_in_changes_between_members_as_percent_of_their_mean_size": 15.6}}}, {"quantity": "the saddle's energy from the gas, in eV", "methods_and_checks": ["Plane-wave PAW DFT on slabs in VASP 6.6.1, with no zero-point terms. A learned potential proposed the structures, r²SCAN+rVV10 converged them, and any other method is a single point on those. Where 17 saddles from the same search were set against experiments, mostly for small molecules on silicon and metals, r²SCAN+rVV10's energy from the gas was off by 0.38 eV on average (70% of their mean size), and too low in 16. Against seven measured activation energies of eliminations from silanes, halodisilanes and germanes in the gas, r²SCAN+rVV10 with zero-point terms was off by 0.18 eV on average (8%), and missed our mark on the changes between like reactions (0.28 eV off, or about 100% of their mean size). On those molecules ωB97M-V (7%) and CCSD(T) (5%) met our marks. The highest step of one atom's removal didn't predict the measured activation energies of eight whole etches of Si and SiO₂, and missed our mark. Three of those, all by halogens or their atoms, had a stage for which no path to a stable product was found, and the other five were off by 0.8 eV on average (about 80%). These checks, and any counts of repeated searches, are from calculations in our DFT code, another code. The quickest 26 of 28 steps that were searched afresh in both codes had the same sort of outcome, though in one a search found only a part of the path. Their r²SCAN+rVV10 barriers and other energies differed by a mean 0.018 eV (under 2%), and by at most 0.05 eV but for two reaction energies (0.13 and 0.28 eV), whose searches probably found different products. The other 2 weren't compared. RPBE has no dispersion term, so can put a state that dispersion binds, as it does a large adsorbed molecule, far too high. The methods' agreement is therefore also counted without it. A value “on a cluster” is a hybrid's on the slab, corrected to the named method on a cluster that is cut from it, and so isn't independent of that hybrid's."], "members": [{"member": "HF", "note": "Its own record lists a doubt. The bond may stay as a dative one, so this is an addition across it.", "r²SCAN+rVV10": 0.67, "CCSD(T) on a cluster": 0.96, "HSE06-D3(BJ)": 0.85, "rev-vdW-DF2": 0.7, "RPBE": 1.23, "ωB97M-V on a cluster": 0.82}, {"member": "H₂O", "note": "Its own record lists a doubt. The bond may stay as a dative one, so this is an addition across it.", "r²SCAN+rVV10": 1.41, "CCSD(T) on a cluster": 1.69, "HSE06-D3(BJ)": 1.54, "rev-vdW-DF2": 1.42, "RPBE": 2.22, "ωB97M-V on a cluster": 1.62}], "agreement": {"margin": 0.03, "all methods but CCSD(T) on a cluster and RPBE and ωB97M-V on a cluster": {"on_each_member's_sign": {"agree": 2, "disagree": 0}, "on_each_pair's_order": {"agree": 1, "disagree": 0}}, "all methods": {"on_each_member's_sign": {"agree": 2, "disagree": 0}, "on_each_pair's_order": {"agree": 1, "disagree": 0}}, "HSE06-D3(BJ) against r²SCAN+rVV10": {"on_each_member's_sign": {"agree": 2, "disagree": 0}, "on_each_pair's_order": {"agree": 1, "disagree": 0}, "mean_difference": 0.155, "mean_absolute_difference_as_percent_of_the_mean_size": 14.9, "mean_absolute_difference_in_changes_between_members_as_percent_of_their_mean_size": 6.8}, "rev-vdW-DF2 against r²SCAN+rVV10": {"on_each_member's_sign": {"agree": 2, "disagree": 0}, "on_each_pair's_order": {"agree": 1, "disagree": 0}, "mean_difference": 0.02, "mean_absolute_difference_as_percent_of_the_mean_size": 1.9, "mean_absolute_difference_in_changes_between_members_as_percent_of_their_mean_size": 2.7}, "CCSD(T) on a cluster against r²SCAN+rVV10": {"on_each_member's_sign": {"agree": 2, "disagree": 0}, "on_each_pair's_order": {"agree": 1, "disagree": 0}, "mean_difference": 0.285, "mean_absolute_difference_as_percent_of_the_mean_size": 27.4, "mean_absolute_difference_in_changes_between_members_as_percent_of_their_mean_size": 1.4}, "RPBE against r²SCAN+rVV10": {"on_each_member's_sign": {"agree": 2, "disagree": 0}, "on_each_pair's_order": {"agree": 1, "disagree": 0}, "mean_difference": 0.685, "mean_absolute_difference_as_percent_of_the_mean_size": 65.9, "mean_absolute_difference_in_changes_between_members_as_percent_of_their_mean_size": 33.8}, "ωB97M-V on a cluster against r²SCAN+rVV10": {"on_each_member's_sign": {"agree": 2, "disagree": 0}, "on_each_pair's_order": {"agree": 1, "disagree": 0}, "mean_difference": 0.18, "mean_absolute_difference_as_percent_of_the_mean_size": 17.3, "mean_absolute_difference_in_changes_between_members_as_percent_of_their_mean_size": 8.1}}}, {"quantity": "the adsorption energy, in eV", "methods_and_checks": ["Plane-wave PAW DFT on slabs in VASP 6.6.1, with no zero-point terms. A learned potential proposed the structures, r²SCAN+rVV10 converged them, and any other method is a single point on those. Where 17 saddles from the same search were set against experiments, mostly for small molecules on silicon and metals, r²SCAN+rVV10's energy from the gas was off by 0.38 eV on average (70% of their mean size), and too low in 16. Against seven measured activation energies of eliminations from silanes, halodisilanes and germanes in the gas, r²SCAN+rVV10 with zero-point terms was off by 0.18 eV on average (8%), and missed our mark on the changes between like reactions (0.28 eV off, or about 100% of their mean size). On those molecules ωB97M-V (7%) and CCSD(T) (5%) met our marks. The highest step of one atom's removal didn't predict the measured activation energies of eight whole etches of Si and SiO₂, and missed our mark. Three of those, all by halogens or their atoms, had a stage for which no path to a stable product was found, and the other five were off by 0.8 eV on average (about 80%). These checks, and any counts of repeated searches, are from calculations in our DFT code, another code. The quickest 26 of 28 steps that were searched afresh in both codes had the same sort of outcome, though in one a search found only a part of the path. Their r²SCAN+rVV10 barriers and other energies differed by a mean 0.018 eV (under 2%), and by at most 0.05 eV but for two reaction energies (0.13 and 0.28 eV), whose searches probably found different products. The other 2 weren't compared. RPBE has no dispersion term, so can put a state that dispersion binds, as it does a large adsorbed molecule, far too high. The methods' agreement is therefore also counted without it. A value “on a cluster” is a hybrid's on the slab, corrected to the named method on a cluster that is cut from it, and so isn't independent of that hybrid's."], "members": [{"member": "HF", "note": "Its own record lists a doubt. The bond may stay as a dative one, so this is an addition across it.", "r²SCAN+rVV10": -0.88, "CCSD(T) on a cluster": -0.83, "HSE06-D3(BJ)": -0.83, "rev-vdW-DF2": -0.83, "RPBE": -0.53, "ωB97M-V on a cluster": -0.85}, {"member": "H₂O", "note": "Its own record lists a doubt. The bond may stay as a dative one, so this is an addition across it.", "r²SCAN+rVV10": -0.46, "CCSD(T) on a cluster": -0.41, "HSE06-D3(BJ)": -0.43, "rev-vdW-DF2": -0.42, "RPBE": -0.15, "ωB97M-V on a cluster": -0.43}], "agreement": {"margin": 0.03, "all methods but CCSD(T) on a cluster and RPBE and ωB97M-V on a cluster": {"on_each_member's_sign": {"agree": 2, "disagree": 0}, "on_each_pair's_order": {"agree": 1, "disagree": 0}}, "all methods": {"on_each_member's_sign": {"agree": 2, "disagree": 0}, "on_each_pair's_order": {"agree": 1, "disagree": 0}}, "HSE06-D3(BJ) against r²SCAN+rVV10": {"on_each_member's_sign": {"agree": 2, "disagree": 0}, "on_each_pair's_order": {"agree": 1, "disagree": 0}, "mean_difference": 0.04, "mean_absolute_difference_as_percent_of_the_mean_size": 6.0, "mean_absolute_difference_in_changes_between_members_as_percent_of_their_mean_size": 4.8}, "rev-vdW-DF2 against r²SCAN+rVV10": {"on_each_member's_sign": {"agree": 2, "disagree": 0}, "on_each_pair's_order": {"agree": 1, "disagree": 0}, "mean_difference": 0.045, "mean_absolute_difference_as_percent_of_the_mean_size": 6.7, "mean_absolute_difference_in_changes_between_members_as_percent_of_their_mean_size": 2.4}, "CCSD(T) on a cluster against r²SCAN+rVV10": {"on_each_member's_sign": {"agree": 2, "disagree": 0}, "on_each_pair's_order": {"agree": 1, "disagree": 0}, "mean_difference": 0.05, "mean_absolute_difference_as_percent_of_the_mean_size": 7.5, "mean_absolute_difference_in_changes_between_members_as_percent_of_their_mean_size": 0.0}, "RPBE against r²SCAN+rVV10": {"on_each_member's_sign": {"agree": 2, "disagree": 0}, "on_each_pair's_order": {"agree": 1, "disagree": 0}, "mean_difference": 0.33, "mean_absolute_difference_as_percent_of_the_mean_size": 49.3, "mean_absolute_difference_in_changes_between_members_as_percent_of_their_mean_size": 9.5}, "ωB97M-V on a cluster against r²SCAN+rVV10": {"on_each_member's_sign": {"agree": 2, "disagree": 0}, "on_each_pair's_order": {"agree": 1, "disagree": 0}, "mean_difference": 0.03, "mean_absolute_difference_as_percent_of_the_mean_size": 4.5, "mean_absolute_difference_in_changes_between_members_as_percent_of_their_mean_size": 0.0}}}, {"quantity": "the reaction energy, in eV", "methods_and_checks": ["Plane-wave PAW DFT on slabs in VASP 6.6.1, with no zero-point terms. A learned potential proposed the structures, r²SCAN+rVV10 converged them, and any other method is a single point on those. Where 17 saddles from the same search were set against experiments, mostly for small molecules on silicon and metals, r²SCAN+rVV10's energy from the gas was off by 0.38 eV on average (70% of their mean size), and too low in 16. Against seven measured activation energies of eliminations from silanes, halodisilanes and germanes in the gas, r²SCAN+rVV10 with zero-point terms was off by 0.18 eV on average (8%), and missed our mark on the changes between like reactions (0.28 eV off, or about 100% of their mean size). On those molecules ωB97M-V (7%) and CCSD(T) (5%) met our marks. The highest step of one atom's removal didn't predict the measured activation energies of eight whole etches of Si and SiO₂, and missed our mark. Three of those, all by halogens or their atoms, had a stage for which no path to a stable product was found, and the other five were off by 0.8 eV on average (about 80%). These checks, and any counts of repeated searches, are from calculations in our DFT code, another code. The quickest 26 of 28 steps that were searched afresh in both codes had the same sort of outcome, though in one a search found only a part of the path. Their r²SCAN+rVV10 barriers and other energies differed by a mean 0.018 eV (under 2%), and by at most 0.05 eV but for two reaction energies (0.13 and 0.28 eV), whose searches probably found different products. The other 2 weren't compared. RPBE has no dispersion term, so can put a state that dispersion binds, as it does a large adsorbed molecule, far too high. The methods' agreement is therefore also counted without it. A value “on a cluster” is a hybrid's on the slab, corrected to the named method on a cluster that is cut from it, and so isn't independent of that hybrid's."], "members": [{"member": "HF", "note": "Its own record lists a doubt. The bond may stay as a dative one, so this is an addition across it. It's to the lowest product found. The path's own is +0.26 eV in r²SCAN+rVV10.", "r²SCAN+rVV10": 0.22, "HSE06-D3(BJ)": 0.38, "rev-vdW-DF2": 0.3, "RPBE": 0.86}, {"member": "H₂O", "note": "Its own record lists a doubt. The bond may stay as a dative one, so this is an addition across it.", "r²SCAN+rVV10": 0.65, "CCSD(T) on a cluster": 0.79, "HSE06-D3(BJ)": 0.77, "rev-vdW-DF2": 0.69, "RPBE": 1.39, "ωB97M-V on a cluster": 0.75}], "agreement": {"margin": 0.03, "all methods but RPBE and CCSD(T) on a cluster and ωB97M-V on a cluster": {"on_each_member's_sign": {"agree": 2, "disagree": 0}, "on_each_pair's_order": {"agree": 1, "disagree": 0}}, "all methods": {"on_each_member's_sign": {"agree": 2, "disagree": 0}, "on_each_pair's_order": {"agree": 1, "disagree": 0}}, "HSE06-D3(BJ) against r²SCAN+rVV10": {"on_each_member's_sign": {"agree": 2, "disagree": 0}, "on_each_pair's_order": {"agree": 1, "disagree": 0}, "mean_difference": 0.14, "mean_absolute_difference_as_percent_of_the_mean_size": 32.2, "mean_absolute_difference_in_changes_between_members_as_percent_of_their_mean_size": 9.3}, "rev-vdW-DF2 against r²SCAN+rVV10": {"on_each_member's_sign": {"agree": 2, "disagree": 0}, "on_each_pair's_order": {"agree": 1, "disagree": 0}, "mean_difference": 0.06, "mean_absolute_difference_as_percent_of_the_mean_size": 13.8, "mean_absolute_difference_in_changes_between_members_as_percent_of_their_mean_size": 9.3}, "RPBE against r²SCAN+rVV10": {"on_each_member's_sign": {"agree": 2, "disagree": 0}, "on_each_pair's_order": {"agree": 1, "disagree": 0}, "mean_difference": 0.69, "mean_absolute_difference_as_percent_of_the_mean_size": 158.6, "mean_absolute_difference_in_changes_between_members_as_percent_of_their_mean_size": 23.3}}}]}